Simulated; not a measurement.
{"formula": "Ba2Pd2Ga", "space_group": "Fdd2", "property": "optical response and colour of a metal", "method": {"name": "r²SCAN", "program": "dft", "known_error": "In our tests on 21 metals, its reflectance near 633 nm missed the measured one by 4 percentage points in the median, but by 19 to 28 in copper, TiN and AuAl₂, and in an earlier test by 38 in VN."}, "notes": ["The spectrum is that of independent particles, without local fields or spin–orbit coupling. The free electrons' damping isn't calculated, but taken as 0.1 eV. The transitions between bands are smeared by 0.1 eV, and their lifetimes, which would smooth peaks and dips, are left out.", "A reflectance is a flat surface's at normal incidence, and the colour is that of its mirror reflection in daylight. They and ε are means over polarisations. The film is free-standing and has that mean ε, and the sunlight is AM1.5G. The sphere is far smaller than the wavelength, and a value for a range is a mean over photon energy.", "The lowest plasmon is taken as the first energy at which ε₁ rises through zero with an ε₂ under 2, or under 5 if that zero is sharp. The strongest peak of energy loss can lie far higher. Over 8 eV ε₁ often grazes zero, so the plasmon can be many eV wide, and another zero could have counted. Its energy hasn't been tested against measurement."], "structure": {"cell": {"a": 10.725, "b": 16.057, "c": 6.213}, "sites": [["Ba", "16b", 0.0804, 0.1997, 0], ["Pd", "16b", 0.0908, 0.1292, 0.4929], ["Ga", "8a", 0, 0, 0.2824]], "relaxed_in": "r²SCAN", "starting_structure": "a calculated one, made by putting other elements into a structure from the Materials Project or the Crystallography Open Database and relaxing it with the learned potential PET-OMat"}, "values": {"unscreened_plasma_energy_of_free_electrons_eV": 2.3, "least_unscreened_plasma_energy_over_polarisations_eV": 1.94, "polarisation_of_plasmon_and_onset": "along b", "lowest_plasmon_eV": 9.0, "interband_onset_eV": null, "reflectance_percent": {"450 nm": 42, "550 nm": 46, "633 nm": 53, "650 nm": 55}, "permittivity_at_633_nm": {"ε1": -4.8, "ε2": 12}, "interband_ε2": {"0.5 eV": 39, "0.75 eV": 40, "1 eV": 33, "1.25 eV": 26, "1.5 eV": 22, "2 eV": 11, "3 eV": 8.6, "5 eV": 5.4}, "plasmonic_quality_−ε1/ε2_at_633_nm": 0.41, "colour_CIELAB": {"L*": 74, "a*": 4, "b*": 5, "C*": 7}, "sunlight_absorbed_by_an_opaque_piece_percent": 46, "daylight_through_a_10_nm_film_percent": 40, "width_of_hyperbolic_range_eV": 0.0, "absorption_of_a_small_sphere_in_water_um2_per_um3": {"400 to 700 nm": 24, "700 to 1350 nm": 6.2}, "mean_interband_ε2_from_800_to_2500_nm": 32}, "ground_state": {"method": "r²SCAN", "program": "dft", "energy_above_hull_meV_per_atom": 20, "magnetic_order": "none"}, "notes_on_the_results": {"notes": ["The free electrons' plasma energy is 2.30 eV (2.4 along a, 2.5 along b and 1.9 along c). The plasmon is given for light polarised along b, where the crystal conducts best. That polarisation's ε₁ first rises through zero at 0.48 eV, but with an ε₂ of 52 that is too damped to count as a plasmon. The lowest zero that is sharp, or has little loss, is the plasmon at 9.00 eV.", "For light polarised along b, the ε₂ of the transitions between bands is already over 1 at 0.3 eV, the lowest energy that is looked at, so no onset is given. A clear window, in which it stays under 1 just above the plasmon, is looked for only where the plasmon lies under 5 eV.", "At 633 nm, by axis, ε is −4.2 + 12i along a, −9.4 + 14i along b and −0.73 + 9.1i along c. Depending on the polarisation, it reflects 54% along a, 64% along b and 42% along c, a contrast of 22 points.", "The absorption of a small sphere of it in water has no strong, clear peak between 0.5 and 5 eV, but rises to 94 μm² per μm³ by 5 eV. The sphere's plasmon needs ε₁ near −3.5 and a small ε₂.", "From 2.00 eV to 4.07 eV, ε₁ is negative for one polarisation and positive for another, and that is the widest of several such stretches. But to count as hyperbolic it has to be larger in size than ε₂ in both, and no such range is 0.05 eV wide. Within that stretch it comes nearest at 2.32 eV, where ε is −1.9 + 9.8i along a, −3.6 + 9.2i along b and 3.2 + 9.4i along c."]}, "run_times": {"this_property": ["r²SCAN single point with independent-particle optics (10 atoms, 245 k-points, 114 empty bands, k·p interpolation between the k-points): 63 min on 4 vCPUs (AMD EPYC)."]}}